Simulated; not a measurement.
{"formula": "Bi3O4Cl", "space_group": "C2/c", "property": "the band gap in LAK, TASK, mTASK or HLE17, semilocal stand-ins for a hybrid", "method": {"name": "a meta-GGA made for gaps, starting from the crystal as relaxed in r²SCAN", "program": "VASP 6.6.1", "settings": {"functional": "LAK"}, "run_in": "LAK", "in_general": "Each meta-GGA is self-consistent on the ground state's structure and magnetic order, without spin–orbit coupling. Against measured gaps, our mean signed errors for s–p semiconductors and for insulators over 4.5 eV were: TASK +0.1 and −0.5 eV, mTASK +0.4 and +0.5, LAK −0.2 and −2.4, HLE17 −0.3 and −1.7, and r²SCAN −0.6 and −2.5. All were low for oxides with empty d shells, and TASK averaged −0.7 in oxides and fluorides. VASP gives the levels, and our own scripts find the band edges. Any check in GPAW calls Libxc through a wrapper of our own for LAK and HLE17, and makes some of its PAW files afresh."}, "structure": {"cell": {"a": 19.452, "b": 5.692, "c": 5.73, "beta": 105.69}, "sites": [["Bi", "4e", 0, 0.704, 0.25], ["Bi", "8f", 0.1455, 0.2051, 0.4365], ["O", "8f", 0.0648, 0.4312, 0.4829], ["O", "8f", 0.0927, 0.039, 0.1082], ["Cl", "4c", 0.25, 0.25, 0]], "relaxed_in": "r²SCAN", "starting_structure": "a measured one from the Crystallography Open Database"}, "values": {"band_gap_in_LAK_in_eV": 3.16, "excess_of_the_least_direct_gap_over_the_band_gap_in_LAK_in_eV": 0.07}, "notes_on_the_results": {"notes": ["Band gap in LAK, by VASP, on the structure that r²SCAN gave: 3.16 eV, indirect, from the zone-boundary point k = (0.5, 0.5, 0) to the zone-boundary point k = (1, 0, 0). The least direct gap is 3.23 eV, at the zone-boundary point k = (1, 0, 0). Here k is in the reciprocal axes of the conventional cell.", "Band gap in r²SCAN itself, by our DFT code in the ground state: 3.00 eV, indirect, from the zone-boundary point k = (0.5, 0.5, 0) to the zone-boundary point k = (1, 0, 0)."]}, "run_times": {"this_calculation": ["VASP, LAK ground state and band-edge search (16 atoms, 36 k-points): 11 min on 16 vCPUs (AMD EPYC)."]}}